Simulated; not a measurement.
{"formula": "Ba2MgUTe5", "space_group": "Cmc2_1", "property": "orbital make-up of the electronic states", "method": {"name": "r²SCAN+rVV10, with Löwdin's projections of the states", "program": "our DFT code", "known_error": "In our tests on 61 crystals, our DFT code and VASP agreed within 0.05 eV on a centre and 1 point on a share nine times in ten, but another choice of orbitals often changes a share by 10 to 60% of itself, and typically moves a centre by 0.1 eV, or by 0.3 for an early metal's d and 0.7 for a metal's p."}, "notes": ["Our DFT code projects the states on free atoms' orbitals, made orthogonal by Löwdin's method, and our own script averages over energy, so counts and shares are approximate.", "A shell's centre is the mean energy of the middle 80% of its filled states, over all its element's atoms, and its marks are the means around their 10% and 90% points. Its count includes its share of the bonds, so a formally empty shell has one too.", "Energies are from the valence-band top, and states are counted down to −12 eV, or −17 for Ba 5p, U 6d, Te 5s and Te 5p. A shell may have gaps between its marks, so its centre is a mean and needn't be a level. Weight in a distant band can pull a mark far out, and the centre too.", "In reality the 5f states of U are much changed by spin–orbit coupling and by correlation, which are left out, so their figures are only a rough guide.", "The shares of the highest filled and the lowest empty state are means over any states that are degenerate with them. Those within 0.3 eV can differ, since a flatter band nearby can outweigh that state.", "The rest of the states lies in shells that aren't named, such as most elements' outer s, or in no orbital, as between the atoms. Most metals' empty p shells aren't projected on, so their neighbours' counts and shares take in part of that weight.", "The empty d shell of Ba is projected on for the shares, and not for the counts.", "The d shells of Ba and U are wide enough to take in part of the neighbours' states, so their weight in the filled states can be too high.", "These states are calculated without spin–orbit coupling, which would split Ba 5p and Te 5p.", "The remaining notes are on the crystal's structure and ground state.", "A partly filled 5f shell has several states in r²SCAN, and a calculation can end in one that is up to 0.1 eV per atom above the lowest, with another gap and another ranking of the magnetic orders.", "The ground state's moments on uranium are the spins alone, without the orbital moments that spin–orbit coupling brings. The real moments on uranium, and their order, may be quite different, or they may vanish.", "r²SCAN+rVV10 can choose the wrong magnetic order, or give one to a crystal that really has none."], "caution": "The crystal's structure or ground state is in some doubt; see the notes after the results.", "values": {"filled_shells": {"Ba 5p": {"electrons_per_atom": 6.0, "centre_eV": -13.32, "lower_mark_eV": -13.5, "upper_mark_eV": -12.9}, "U 6d": {"electrons_per_atom": 2.5, "centre_eV": null, "lower_mark_eV": null, "upper_mark_eV": -1.5}, "U 5f": {"electrons_per_atom": 2.9, "centre_eV": -0.89, "lower_mark_eV": -1.9, "upper_mark_eV": -0.4}, "Te 5s": {"electrons_per_atom": 1.8, "centre_eV": -10.46, "lower_mark_eV": -11.1, "upper_mark_eV": -9.5}, "Te 5p": {"electrons_per_atom": 4.9, "centre_eV": -2.05, "lower_mark_eV": -3.4, "upper_mark_eV": -1.0}}, "shares_within_0.3_eV_of_the_valence_band_top_percent": {"U 5f": 67, "Te 5p": 26, "U 6d": 3, "Ba 5d": 2, "the rest": 1}, "shares_within_0.3_eV_of_the_conduction_band_bottom_percent": {"U 5f": 72, "Te 5p": 21, "Ba 5d": 3, "U 6d": 1, "the rest": 2}, "shares_of_the_highest_filled_state_percent": {"U 5f": 63, "Te 5p": 35, "U 6d": 1, "the rest": 1}, "shares_of_the_lowest_empty_state_percent": {"U 5f": 79, "Te 5p": 16, "Ba 5d": 2, "the rest": 3}}, "structure": {"cell": {"a": 4.642, "b": 19.809, "c": 14.148}, "sites": [["Ba", "4a", 0, 0.1116, 0], ["Ba", "4a", 0, 0.1256, 0.3735], ["Mg", "4a", 0, 0.4441, 0.2464], ["U", "4a", 0, 0.2062, 0.6713], ["Te", "4a", 0, 0.0537, 0.6378], ["Te", "4a", 0, 0.2896, 0.0276], ["Te", "4a", 0, 0.3065, 0.32], ["Te", "4a", 0, 0.3575, 0.6839], ["Te", "4a", 0, 0.4969, 0.9186]], "relaxed_in": "r²SCAN+rVV10", "starting_structure": "a calculated one from the Alexandria database"}, "ground_state": {"method": "r²SCAN+rVV10", "program": "our DFT code", "energy_above_hull_meV_per_atom": 12, "magnetic_order": "antiferromagnetic"}, "notes_on_the_results": {"notes": ["Part of U 6d lies far down, among the s bands, which pull its lower mark down to −10.6 eV, and can pull its centre too, which comes out at −3.49 eV, so neither is given as a value.", "The highest energy at which Ba 5p holds most of the states is −13.14 eV, and the next band begins 1.70 eV above that.", "The remaining notes are on the crystal's structure and ground state.", "The ground state's band edges weren't searched for again with spin–orbit coupling, so its gap with that may be too wide.", "In r²SCAN+rVV10, a gap as narrow as this crystal's is often half the real one, or less."]}, "run_times": {"this_property": ["Our DFT code, r²SCAN+rVV10 single point with density of states, 4 runs (36 atoms, 144-point k-mesh for the density of states, spin-polarised): from 20 min (63 k-points) to 48 min (81 k-points) on 32 vCPUs (Intel Xeon), summing to 2.4 h.", "Our DFT code, r²SCAN+rVV10 single point with density of states, with its SCF unconverged, 2 runs (36 atoms, 81 k-points, 144-point k-mesh for the density of states, spin-polarised): 37 to 38 min each on 16 vCPUs (Intel Xeon).", "Together these used 97 vCPU-hours.", "Of these, the runs added for the analysis of the shells (methods run: r²SCAN+rVV10) used 51 vCPU-hours.", "Of these, the runs added for the analysis of the band edges (methods run: r²SCAN+rVV10) used 47 vCPU-hours.", "A calculation may also rest on runs that weren't added for it."]}}